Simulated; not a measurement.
{"formula": "Ba5Au2", "space_group": "C2/c", "property": "plasma frequency and Fermi velocity", "method": {"name": "r²SCAN", "program": "The DFT code and BoltzTraP2 26.3.1", "known_error": "In our tests on 28 metals, its plasma frequencies missed the measured ones by 13% in the median and were mostly too high, most of all in the magnets Fe and FeSn, at 1.7 and 2.6 times the measured."}, "notes": ["BoltzTraP2 interpolated the bands from 746 irreducible k-points. The sums over the Fermi surface are at 300 K, without spin–orbit coupling. The plasma frequency is Drude's, unscreened. All electrons are taken to have one mean free path λ, which isn't calculated. Correlations that make electrons heavier are left out.", "These are the figures of the magnetic order that is given, and can change much with that order.", "The remaining notes are on the crystal's structure and ground state.", "r²SCAN can give a metal moments that are too large, or that the real one lacks, and can choose the wrong order."], "structure": {"cell": {"a": 19.71, "b": 7.737, "c": 8.436, "beta": 98}, "sites": [["Ba", "4e", 0, 0.0687, 0.25], ["Ba", "8f", 0.0949, 0.4065, 0.9182], ["Ba", "8f", 0.2124, 0.0623, 0.3282], ["Au", "8f", 0.1085, 0.1983, 0.5828]], "relaxed_in": "r²SCAN", "starting_structure": "a calculated one from the Open Quantum Materials Database"}, "values": {"plasma_frequency_eV": 1.53, "rms_fermi_velocity_1e5_m_per_s": 1.95, "resistivity_times_mean_free_path_1e-16_ohm_m2": 44.7, "lowest_plasma_frequency_eV": 1.47, "highest_plasma_frequency_eV": 1.6, "resistivity_times_mean_free_path_along_best_axis_1e-16_ohm_m2": 41.0, "resistivity_times_mean_free_path_along_worst_axis_1e-16_ohm_m2": 47.2, "spin_polarisation_of_current_percent": 4}, "ground_state": {"method": "r²SCAN", "program": "dft", "energy_above_hull_meV_per_atom": 9, "magnetic_order": "ferromagnetic", "kind_of_order_is_decided_in_this_method": false}, "notes_on_the_results": {"notes": ["The plasma frequency is 1.60 eV at 18° from [101], 1.51 along b and 1.47 at 26° from [10−1], with a root mean square of 1.53.", "The resistivity times λ is 41.0 × 10⁻¹⁶ Ω m² at 19° from [101], 46.5 along b and 47.2 at 25° from [10−1], with a harmonic mean of 44.7.", "The mean plasma frequency is 1.10 eV for the majority spin and 1.06 eV for the minority spin, which add in squares. In these sums the two spins have 0.58 and 0.48 states per eV and atom, with root-mean-square velocities of 1.91 and 2.01 × 10⁵ m/s. With one relaxation time, the current's spin polarisation is 4%, in favour of the majority spin."]}, "run_times": {"this_property": ["r²SCAN single point with band energies, 8 runs (14 atoms, 162 k-points, spin-polarised): from 2.1 min (bands at 37 k-points) to 7.3 min (bands at 373 k-points) on 16 vCPUs (AMD EPYC), summing to 29 min.", "BoltzTraP2, band interpolation and Boltzmann transport, 4 runs (14 atoms): from 2 s (19 bands, 112 irreducible k-points) to 6 s (20 bands, 746 irreducible k-points) on 4 vCPUs (AMD EPYC), summing to 15 s.", "Together these used 7.7 vCPU-hours."]}}